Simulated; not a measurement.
{"formula": "Na3IrH6", "space_group": "Pnma", "property": "refractive index and optical absorption", "method": {"name": "r²SCAN by independent particles, moved to HSE06's gap, without excitons, local fields, phonons or spin–orbit coupling", "program": "dft", "known_error": "In our tests on 54 crystals with direct gaps over 1.2 eV, it missed the refractive index measured below the gap by 3% on average, while Abbe numbers were about a quarter too high, and absorption near the edge was often only half the measured."}, "notes": ["If p, d or f levels of Ir form a band edge, spin–orbit coupling mixes them, which can brighten a weak or forbidden transition, though not one that parity forbids, and can shrink the spread between polarisations.", "If this gap lies between the filled and the empty d levels of Ir, excitations within that shell can absorb light far below it.", "The onsets share the error of HSE06's gap. In our tests on nine compounds of Pd, Pt or Ir without moments, none an oxide, fluoride or chloride, HSE06 missed the measured gap by 0.3 eV on average, either way.", "Coordinates of k are in the reciprocal axes of the conventional cell.", "The remaining notes are on the crystal's structure and ground state.", "The gap in r²SCAN is typically 20 to 30% too narrow, by our tests.", "With spin–orbit coupling a gap in r²SCAN is usually too narrow, so it needn't be nearer the real one than the gap without."], "caution": "Some of these results are doubtful; see the notes after them.", "values": {"refractive_index_at_long_wavelengths": 1.8, "electronic_permittivity": 3.23, "refractive_index_at_589_nm": 1.84, "refractive_index_at_589_nm_by_polarisation": {"along a": 1.85, "along b": 1.84, "along c": 1.82}, "birefringence_at_long_wavelengths": 0.019, "birefringence_at_589_nm": 0.023, "abbe_number": 29, "onset_of_direct_absorption_at_1_per_μm_eV": 4.96, "onset_above_band_gap_eV": 0.3, "onset_of_direct_absorption_at_10_per_μm_eV": 5.73, "direct_absorption_at_589_nm_per_μm": 0, "efficiency_of_an_ideal_solar_cell_0.5_μm_thick_by_direct_absorption_percent": 0.0}, "structure": {"cell": {"a": 9.28, "b": 5.207, "c": 9.539}, "sites": [["Na", "4c", 0.0447, 0.25, 0.1279], ["Na", "4c", 0.2209, 0.25, 0.7489], ["Na", "4c", 0.3965, 0.25, 0.033], ["Ir", "4c", 0.2212, 0.25, 0.4004], ["H", "4c", 0.1245, 0.25, 0.5463], ["H", "4c", 0.3131, 0.25, 0.2504], ["H", "8d", 0.1084, 0.0293, 0.3373], ["H", "8d", 0.1693, 0.5219, 0.965]], "relaxed_in": "r²SCAN", "starting_structure": "a calculated one from the Materials Project"}, "ground_state": {"method": "r²SCAN", "program": "dft", "energy_above_hull_meV_per_atom": 0, "magnetic_order": "none"}, "notes_on_the_results": {"notes": ["Every transition is moved up by 0.99 eV, which makes the least direct gap 4.67 eV, as in HSE06. That is also its band gap.", "The transition across r²SCAN's least direct gap, at a point near k = (0.04, 0.44, 0.04), is weak: its Kane energy 2|p|²/m is 0.01 eV, as a mean over polarisations (0.02 along a, 0.02 along b and 0.01 along c). That is summed over the 4 transitions within about 0.03 eV of the lowest. The first transition at that point whose mean Kane energy is 1 eV or more lies 1.07 eV higher.", "Some polarisation reaches 1 per μm at 4.93 eV, and at 5.12 eV all of them do, a spread of 0.19 eV. By axis, it is first reached at 4.94 eV along a, 5.12 eV along b and 4.94 eV along c.", "Up to 12 eV, the mean ε₂, smoothed, has peaks of 5.7 at 7.4 eV and 3.5 at 9.5 eV.", "Spin–orbit coupling, which is left out, narrows the least direct gap by 0.36 eV, and may move the onsets by as much."]}, "run_times": {"this_property": ["HSE06 single point with band energies (40 atoms, 12 k-points, bands at 6 k-points): 37 s on 16 vCPUs (AMD EPYC).", "r²SCAN single point with independent-particle optics, 2 runs (40 atoms, 54 k-points): 17 s (1 k-point for the optics, 84 empty bands) and 3.8 min (126 empty bands) on 16 vCPUs (AMD EPYC).", "Together these used 75 vCPU-minutes."]}}